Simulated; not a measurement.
{"formula": "ZrW2O8", "space_group": "P2_13", "property": "the elastic constants, and the bulk, shear and Young's moduli", "method": {"name": "small strains, starting from the crystal as relaxed in PBE+U (U = 6.2 eV on W)", "program": "our DFT code", "run_in": "PBE+U", "as_run": ["Our DFT code strained the relaxed crystal, in PBE+U."], "in_general": "The cell is strained slightly along each independent direction, its atoms are relaxed, and the elastic constants are read from the stresses, in the ground state's own method and magnetic order. The moduli are Hill's means for a dense polycrystal at 0 K. They say how a perfect crystal gives at first, and nothing of when it yields or breaks. Our DFT code, VASP or ABINIT gives the forces and stresses, and our own scripts fit the constants to them. Outside our DFT code they also relax the atoms, and they correct VASP's stress for its cutoff."}, "notes": ["Our DFT code strained the relaxed crystal, in PBE+U."], "values": {"bulk_modulus_in_GPa": 92, "shear_modulus_in_GPa": 31, "Young's_modulus_in_GPa": 84}, "structure": {"cell": {"a": 9.29}, "sites": [["Zr", "4a", 0.2512, 0.2512, 0.2512], ["W", "4a", 0.5925, 0.5925, 0.5925], ["W", "4a", 0.8509, 0.8509, 0.8509], ["O", "4a", 0.4853, 0.4853, 0.4853], ["O", "4a", 0.7421, 0.7421, 0.7421], ["O", "12b", 0.0372, 0.8072, 0.8179], ["O", "12b", 0.0446, 0.3033, 0.1884]], "relaxed_in": "PBE+U (U = 6.2 eV on W)", "starting_structure": "a measured one from the Crystallography Open Database"}, "notes_on_the_results": {"notes": ["Elastic constants in GPa (atoms relaxed under strains of about 1%): C₁₁ = 143, C₁₂ = 66.0, C₄₄ = 26.8.", "A polycrystal, by Hill's mean: bulk modulus 91.6 GPa, shear modulus 31.0 GPa, Young's modulus 83.5 GPa, Poisson's ratio 0.35."]}, "run_times": {"this_calculation": ["Our DFT code, PBE+U relaxation in a fixed cell for the elastic constants, 3 runs (44 atoms, 32 k-points): from 10 s (1 step) to 60 s (6 steps) on 16 vCPUs (AMD EPYC), summing to 2.1 min."]}}